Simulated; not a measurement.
{"formula": "AcNbO4", "space_group": "I4_1/a", "property": "orbital make-up of the electronic states", "method": {"name": "r²SCAN, with Löwdin's projections of the states", "program": "our DFT code", "known_error": "In our tests on 61 crystals, our DFT code and VASP agreed within 0.05 eV on a centre and 1 point on a share nine times in ten, but another choice of orbitals often changes a share by 10 to 60% of itself, and typically moves a centre by 0.1 eV, or by 0.3 for an early metal's d and 0.7 for a metal's p."}, "notes": ["Our DFT code projects the states on free atoms' orbitals, made orthogonal by Löwdin's method, and our own script averages over energy, so counts and shares are approximate.", "A shell's centre is the mean energy of the middle 80% of its filled states, over all its element's atoms, and its marks are the means around their 10% and 90% points. Its count includes its share of the bonds, so a formally empty shell has one too.", "What a shell has below the lowest energy that is counted, as in the 2s bands of N, O and F, is left out, so its count can be short.", "Energies are from the valence-band top, and states are counted down to −12 eV. A shell may have gaps between its marks, so its centre is a mean and needn't be a level. Weight in a distant band can pull a mark far out, and the centre too.", "The shares of the highest filled and the lowest empty state are means over any states that are degenerate with them. Those within 0.3 eV can differ, since a flatter band nearby can outweigh that state.", "The rest of the states lies in shells that aren't named, such as most elements' outer s, or in no orbital, as between the atoms. Most metals' empty p shells aren't projected on, so their neighbours' counts and shares take in part of that weight.", "The d shell of Ac is wide enough to take in part of the neighbours' states, so its weight in the filled states can be too high.", "The f shell of Ac is empty in the free atom, so its count is mixed in from other states, and its weight in the filled states depends much on the projection.", "The values leave out spin–orbit coupling.", "The remaining notes are on the crystal's structure and ground state.", "In a wide-gap oxide of Ti, V, Nb, Ta, Mo or W, the gap in r²SCAN is typically 0 to 15% below the measured edge of absorption, by our tests."], "values": {"filled_shells": {"Ac 6d": {"electrons_per_atom": 1.0, "centre_eV": -2.41, "lower_mark_eV": -3.5, "upper_mark_eV": -0.9}, "Ac 5f": {"electrons_per_atom": 0.4, "centre_eV": -1.78, "lower_mark_eV": -3.7, "upper_mark_eV": -0.5}, "Nb 4d": {"electrons_per_atom": 2.6, "centre_eV": -2.85, "lower_mark_eV": -3.5, "upper_mark_eV": -1.8}, "O 2p": {"electrons_per_atom": 4.8, "centre_eV": -1.68, "lower_mark_eV": -3.3, "upper_mark_eV": -0.3}}, "shares_within_0.3_eV_of_the_valence_band_top_percent": {"O 2p": 95, "Ac 5f": 1, "Ac 6d": 1, "Nb 4d": 1, "the rest": 3}, "shares_within_0.3_eV_of_the_conduction_band_bottom_percent": {"Nb 4d": 67, "O 2p": 18, "Ac 6d": 9, "Ac 5f": 2, "the rest": 4}, "shares_of_the_highest_filled_state_percent": {"O 2p": 97, "Ac 5f": 1, "the rest": 2}, "shares_of_the_lowest_empty_state_percent": {"Nb 4d": 68, "O 2p": 17, "Ac 6d": 11, "Ac 5f": 1, "the rest": 2}}, "structure": {"origin_choice": 2, "cell": {"a": 5.52, "c": 12.058}, "sites": [["Ac", "4a", 0, 0.25, 0.125], ["Nb", "4b", 0, 0.25, 0.625], ["O", "16f", 0.1499, 0.0082, 0.7082]], "relaxed_in": "r²SCAN", "starting_structure": "a calculated one, made by putting other elements into a structure from the Materials Project or the Crystallography Open Database and relaxing it with the learned potential PET-OMat"}, "ground_state": {"method": "r²SCAN", "program": "our DFT code", "energy_above_hull_meV_per_atom": 0, "magnetic_order": "none"}, "run_times": {"this_property": ["Our DFT code, r²SCAN single point with density of states (12 atoms, 5×5×5 k-mesh, 11×11×11 k-mesh for the density of states): 15 s on 16 vCPUs (Intel Xeon)."]}}